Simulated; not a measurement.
{"fragment": "(CH3)3CNH2", "formula": "C4H11N", "covered_by": "CH2CHCH2*, 3 in the cell, or 2.9 a nm²", "face": "Ru(0001)", "about": "Part of a network of reactions for the thermal atomic layer deposition of Ru on itself. The slab was cut from the crystal at rev-vdW-DF2's lattice (a = 2.711, c = 4.276 Å), and is 6.4 Å thick, with its lowest 50% of atoms held. In rev-vdW-DF2's tests of this slab with Cl, CO and an adatom, a finer k-mesh than the energies' moved an energy of adsorption by up to 0.01 eV (0.5%), a wider cell (where the site was the same) by 0.01 eV (0.6%), and more held layers by 0.07 eV (3.3%), where the percentages are of those energies' mean size.", "method": "Plane-wave PAW DFT in our DFT code. rev-vdW-DF2 made the structures and vibrations, from starts that learned potentials proposed, and r²SCAN+rVV10, optB88-vdW and RPBE are single points on those structures. optB88-vdW is close kin to rev-vdW-DF2, so their agreement shows little. RPBE has no dispersion, so it binds large fragments too weakly, to the slab and to each other. A star marks what is adsorbed. Energies are electronic, with no zero-point energy unless they say so. PET-MAD ran with D3 dispersion. The slab is Ru64, with its lowest 32 atoms held, in a cell of 1.02 nm² by 25 Å, with a dipole correction. Its k-mesh is 2×2 shifted for structures and 3×3 shifted for energies, which are extrapolated from a Gaussian smearing of 0.2 eV. Each energy had a search for lower electronic states. rev-vdW-DF2's also tested for a magnet, and the other methods have spin only where it found one. In a bond or a structure the slab's atoms are marked (s) and the layer's (l), and z is from the slab's highest atom under the layer alone. Atoms count as bonded within 1.22 times the sum of their covalent radii plus 0.1 Å, and hollows of different stacking aren't told apart. Wavenumbers are with the slab held still, so by the reduced mass the stretch of a bond to one of its atoms is too low, by up to about half where that atom is much the lighter. The layer is held still too, so the stretch of a heavy atom's bond to one of its light atoms can be several times too low. The layer's copies are spectators, and whatever the equation names is added to them. Every structure has that same count, which stay whole on the slab but are arranged anew, and its energy is taken against the layer alone, as its own search arranged it, which needn't be the lowest way. What is added can squeeze the spectators into the rest of a small cell, which can cost more than on a wide face at this coverage. Only a metal atom that is added, bare or in a complex, may bond to spectators, and not if one of its ligands is their like. Any other bond to one counts as another species, and so as another step. Whether such a layer would form, or last at a process's temperature, isn't tested here.", "the_layer_alone_in_rev-vdW-DF2": {"copies_by_their_bonds": {"C to 1 Ru (×3)": 2, "C to 1 Ru; C to 2 Ru (×2)": 1}}, "known_errors": ["Against 9 binding energies of H, O and small molecules on Ru, Rh and Ir, derived from measurements, the mean absolute error was 0.33 eV (29% of the mean size) in rev-vdW-DF2, 0.49 (43%) in r²SCAN+rVV10, 0.33 (29%) in optB88-vdW and 0.29 (25%) in RPBE. In rev-vdW-DF2, all of them were too strong. RPBE's error is mostly that of NH₃ and two alkanes, which it binds too weakly or not at all. In rev-vdW-DF2, 7 differences between them of over 0.2 eV (0.61 on average) were 25% off, and 100% had the right sign. So rev-vdW-DF2 missed our pass mark (0.2 eV and 25%, with differences under 50% off and 85% right in sign). Trends between faces are barely tested. No measured case had a halogen, a precursor or a large ligand, or was on Mo or a compound.", "That check is of clean faces. Among spectators only two values were checked, water's binding among O on Ru and CO's barrier to burning among O on Rh (with 0.44 of a layer, against the measured 0.5), and the mean absolute error was 0.18 eV (20% of the mean size) in rev-vdW-DF2, 0.33 (37%) in r²SCAN+rVV10, 0.18 (21%) in optB88-vdW and 0.27 (30%) in RPBE. These are too few for a pass.", "A lower arrangement may exist. A fragment that is no step's reactant has seldom had such a start.", "Of 161 random states and tops on covered faces, a search twice as long from another seed found one lower by over 0.1 eV for 29 (18%), by 1.12 eV at most, and only a higher one for 25. It found one for 1 of the 2 that had none.", "In 14 random cases with no spin in the narrower cells, VASP's r²SCAN+rVV10 gave the saddles' heights over their two ends within 0.008 eV of this program's on average (1.0% of their mean size), and 0.04 eV at worst."], "search": "The learned potential PET-MAD relaxed 72 starts, and then 48 changes to the lowest. Another learned potential relaxed the lowest again. DFT relaxed 3 of the proposed structures.", "reaction": "(CH3)3CNH2(g) → (CH3)3CNH2*", "its_energy_eV": {"covered": {"rev-vdW-DF2": -0.97, "r²SCAN+rVV10": -1.21, "optB88-vdW": -1.05, "RPBE": 0.6, "range": "1.81 eV, 189% of their mean size (0.24 eV without RPBE)", "signs": "differ, but only by RPBE's"}, "clean": {"rev-vdW-DF2": -1.44, "r²SCAN+rVV10": -1.65, "optB88-vdW": -1.48, "RPBE": -0.3}}, "rise_from_the_clean_face_eV": {"rev-vdW-DF2": 0.46, "r²SCAN+rVV10": 0.44, "optB88-vdW": 0.44, "RPBE": 0.9, "range": "0.46 eV, 82% of their mean size (0.02 eV without RPBE)", "signs": "agree"}, "in_rev-vdW-DF2": {"bonded": "N to 1 Ru", "bonded_on_the_clean_face": "N to 1 Ru", "bonds_to_the_slab_Å": {"N14–Ru(s)": [2.28]}, "own_bonds_Å": {"C1–C5": 1.54, "C5–C6": 1.52, "C5–C10": 1.52, "C5–N14": 1.5}, "bader_charge_e": 0.07, "bader_charges_e": {"C1": 0.01, "C5": 0.32, "C6": 0.01, "C10": 0.01, "N14": -0.96}, "work_function_eV": {"the_layer_alone": 3.92, "with_it": 3.27}, "wavenumbers_cm-1": "43 65 78 104 127 181 238 279 290 319 361 388 431 506 533 735 862 908 917 934 980 987 1050 1097 1176 1232 1297 1340 1344 1370 1393 1412 1419 1433 1447 1451 1551 2840 2862 2923 2957 2971 2990 2997 3004 3009 3298 3367", "to_the_nearest_spectators_Å": ["H16–H(l) 1.95", "H12–H(l) 2.23", "H15–H(l) 2.28"], "structure_Å": "C1 0.00 0.00 4.73; H2 -0.13 -0.66 5.60; H3 0.92 0.59 4.88; H4 -0.85 0.70 4.69; C5 0.08 -0.83 3.44; C6 1.26 -1.79 3.49; H7 1.35 -2.32 2.53; H8 1.11 -2.53 4.29; H9 2.20 -1.25 3.69; C10 -1.22 -1.60 3.23; H11 -1.42 -2.24 4.10; H12 -2.07 -0.92 3.08; H13 -1.15 -2.24 2.33; N14 0.29 0.13 2.29; H15 -0.45 0.85 2.32; H16 1.17 0.64 2.48; Ru(s) 0.39 -0.08 0.02; H(l) 2.07 2.25 1.88; H(l) -4.23 -0.76 2.55; H(l) -0.82 3.08 2.59"}, "run_times": ["a search for a fragment's layers with the learned potential PET-MAD (136 atoms): 3,846 s on 16 vCPUs (AMD EPYC).", "anneals by molecular dynamics, and relaxations with a learned potential, and not DFT (88 atoms): 125 s on one shared H100.", "relaxations with a learned potential, and not DFT, 2 runs (88 to 104 atoms): 2 s each on one shared H100.", "rev-vdW-DF2 relaxation of a slab in our DFT code, 7 runs (88 to 104 atoms): 64 to 387 s each on 16 vCPUs (AMD EPYC, Intel Xeon).", "rev-vdW-DF2 single point on a slab in our DFT code, with a search for lower electronic states, 3 runs (88 to 104 atoms): 24 to 305 s each on 16 vCPUs (AMD EPYC).", "a search for a fragment's poses with the learned potential PET-MAD (80 atoms): 494 s on 16 vCPUs (AMD EPYC).", "a search for a fragment's poses among spectators with the learned potential PET-MAD (104 atoms): 392 s on 16 vCPUs (Intel Xeon).", "r²SCAN+rVV10 single point on a slab in our DFT code, with a search for lower electronic states, 2 runs (88 to 104 atoms): 158 to 194 s each on 16 vCPUs (AMD EPYC).", "optB88-vdW single point on a slab in our DFT code, with a search for lower electronic states, 2 runs (88 to 104 atoms): 54 to 135 s each on 16 vCPUs (AMD EPYC, Intel Xeon).", "RPBE single point on a slab in our DFT code, with a search for lower electronic states, 2 runs (88 to 104 atoms): 42 to 49 s each on 16 vCPUs (AMD EPYC).", "rev-vdW-DF2 force constants of an adsorbate by finite differences in our DFT code, 3 runs (104 atoms): 463 to 894 s each on 16 vCPUs (AMD EPYC, Intel Xeon)."]}